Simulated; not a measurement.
{"formula": "Os2NBr8", "space_group": "C2/m", "property": "magnetic ground state among collinear orders", "method": {"name": "r²SCAN+rVV10", "program": "dft", "known_error": "On insulators without a U in our tests, it told rightly whether a magnet has a net moment or is an antiferromagnet in 124 of 135, missed measured ordered moments by 0.4 μB on average, and gave an order to 9 of 22 that really have none. Its competing phases and elements may have used any of our builds. Put on one zero, their energies agreed within 0.13 meV per atom in nine of ten, but about one magnetic run in fifty ended in another state."}, "notes": ["The moments are spins alone, and a site's is that within a sphere whose radius is about 0.4 of its atom's shortest bond.", "A label such as Br2 counts that element's sites, in the structure's order.", "The values with spin–orbit coupling rest on a further run, with no atom moved and the spins started along c. All the others leave it out."], "caution": "Some of these results are doubtful; see the notes after them.", "structure": {"cell": {"a": 9.581, "b": 11.406, "c": 6.894, "beta": 120.86}, "sites": [["Os", "4i", 0.0791, 0, 0.8214], ["N", "2a", 0, 0, 0], ["Br", "4i", 0.2, 0, 0.5515], ["Br", "4i", 0.3603, 0, 0.1297], ["Br", "8j", 0.0591, 0.2129, 0.7845]], "relaxed_in": "r²SCAN+rVV10", "starting_structure": "a calculated one from the Alexandria database"}, "values": {"magnetic_order": "antiferromagnetic", "kind_of_order_is_decided_in_this_method": true, "net_moment_μB_per_formula_unit": 0.0, "site_moments_μB": {"Os": [0.28, -0.28], "N": [0.07, -0.07], "Br2": [0.05, -0.05], "Br3": [0.11, -0.11]}, "with_spin_orbit": {"sizes_of_spin_moments_μB": {"Os": 0.25}}, "without_it_on_the_same_k_points": {"sizes_of_spin_moments_μB": {"Os": 0.28}}, "list_of_orders": [{"order": "the ground state's order (spins opposed in none of the Os–Os pairs at 3.49 Å and all at 3.90 Å)", "energy_meV_per_magnetic_atom": -19.1}, {"order": "spins opposed in all of the Os–Os pairs at 3.49 Å and none at 3.90 Å (0.2 μB on Os)", "energy_meV_per_magnetic_atom": -9.0}, {"order": "spins opposed in all of the Os–Os pairs at 3.49 Å and all at 3.90 Å (0.2 μB on Os)", "energy_meV_per_magnetic_atom": -2.7}, {"order": "no moments", "energy_meV_per_magnetic_atom": 0}]}, "ground_state": {"method": "r²SCAN+rVV10", "program": "dft", "energy_above_hull_meV_per_atom": 23}, "notes_on_the_results": {"notes": ["By their coarse meshes of k-points, the list's energies can be several meV off.", "Another structure of this formula, one built by analogy with a form of W₂NCl₈, in space group P-1, lies 22 meV per atom below the crystal.", "Spins are parallel out to 3.49 Å, and opposed in all of the Os–Os pairs at 3.88 Å. The pairs that N bridges at over 140° are Os–N–Os at 3.49 Å (180°), all parallel.", "This is the lowest state found from 18 collinear starts. The list's distances and energies, per Os, are from rougher runs with fewer k-points, on the structure relaxed from parallel spins. With the two compared states relaxed and with the full k-points, this state lies 25 meV per Os below the state without moments.", "In r²SCAN+rVV10, a gap as narrow as this crystal's is often half the real one, or less."]}}